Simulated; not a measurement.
{"formula": "Nb4VO12", "space_group": "P1", "property": "electronic permittivity and Born charges", "method": {"name": "HSE06 perturbation theory, with the ions held, on the structure from r²SCAN+U (U = 1 eV on V), in its magnetic order", "program": "dft", "known_error": "In our tests of HSE06 on 15 magnetic insulators, beside four in which it gave no value or didn't finish, the electronic permittivity was typically 6% from the measured one, and no crystal's mean error was much over 10%, except in two compounds of Eu, whose values were 20 and 51% too high."}, "notes": ["The indices and the reflectance, at normal incidence, hold well below the gap and above the vibrations, and the polarisability is by Clausius and Mossotti's relation. A single permittivity is a mean over directions, and the single index and the reflectance follow from the mean electronic permittivity. The principal indices are listed lowest first, and the birefringence is their spread.", "Tensors have x along a and y in the plane of a and b, and a Born tensor is that of the atom at its site's listed position, with a row for each direction of the field. An element's sites are numbered in the structure's order.", "The structure's stability wasn't tested in HSE06.", "The remaining notes are on the crystal's structure and ground state.", "r²SCAN+U can choose the wrong magnetic order, or give one to a crystal that really has none.", "A U can give moments to a compound with one d electron that really has none, as it does the metal SrVO₃, and VO₂, whose ions really pair."], "caution": "The crystal's structure or ground state is in some doubt; see the notes after the results.", "structure": {"cell": {"a": 5.077, "b": 5.553, "c": 7.65, "alpha": 84.78, "beta": 89.57, "gamma": 89.77}, "sites": [["Nb", "1a", 0, 0, 0], ["Nb", "1a", 0.0281, 0.0197, 0.4678], ["Nb", "1a", 0.4912, 0.4861, -0.0023], ["Nb", "1a", 0.527, 0.4879, 0.4773], ["V", "1a", 0.5348, 0.8896, 0.6993], ["O", "1a", 0.1333, 0.0171, 0.2374], ["O", "1a", 0.199, 0.332, 0.9365], ["O", "1a", 0.2557, 0.7513, 0.5562], ["O", "1a", 0.3251, 0.8538, 0.9037], ["O", "1a", 0.3516, 0.195, 0.5736], ["O", "1a", 0.4026, 0.5247, 0.2507], ["O", "1a", 0.6138, 0.5598, 0.7466], ["O", "1a", 0.7076, 0.2201, 0.0409], ["O", "1a", 0.7238, 0.8267, 0.4611], ["O", "1a", 0.8135, 0.7272, 0.0452], ["O", "1a", 0.8427, 0.0223, 0.7367], ["O", "1a", 0.8497, 0.338, 0.4424]], "relaxed_in": "r²SCAN+U (U = 1 eV on V)", "starting_structure": "a calculated one from the Materials Project"}, "values": {"electronic_permittivity": 4.96, "refractive_index": 2.23, "principal_refractive_indices": [2.189, 2.231, 2.263], "birefringence": 0.075, "reflectance_below_the_gap": 0.145, "electronic_polarisability_Å3_per_formula_unit": 29.2, "electronic_permittivity_tensor": [[5.11, 0.03, -0.02], [0.03, 4.98, -0.01], [-0.02, -0.01, 4.79]], "born_charges_e": [{"site": "Nb1", "mean": 7.57, "tensor": [[8.25, 0.59, -0.49], [-0.43, 7.45, 0.89], [0.5, 1.14, 7.01]]}, {"site": "Nb2", "mean": 7.06, "tensor": [[8.16, -1.58, 0.62], [0.28, 6.64, -0.49], [-1.18, -0.78, 6.38]]}, {"site": "Nb3", "mean": 6.98, "tensor": [[6.76, -0.28, 1.45], [1.1, 6.84, -0.89], [-0.72, -0.19, 7.32]]}, {"site": "Nb4", "mean": 6.97, "tensor": [[6.26, 0.22, -0.91], [-1.01, 7.96, 0.62], [0.85, -0.01, 6.68]]}, {"site": "V", "mean": 4.62, "tensor": [[5.36, 0.99, -0.58], [0.26, 4.2, -0.22], [0.29, -0.37, 4.31]]}, {"site": "O1", "mean": -2.86, "tensor": [[-1.37, 0, 0.04], [-0.02, -1.03, -0.34], [-0.05, -0.63, -6.18]]}, {"site": "O2", "mean": -2.69, "tensor": [[-3.81, -2.46, -0.36], [-1.9, -3.03, -0.1], [-0.11, -0.02, -1.24]]}, {"site": "O3", "mean": -3.01, "tensor": [[-3.82, 1.88, -0.98], [1.38, -3.28, -0.13], [-1.08, 0.19, -1.92]]}, {"site": "O4", "mean": -2.91, "tensor": [[-3.75, 1.29, 1.51], [1.14, -2.13, -0.18], [1.72, -0.3, -2.86]]}, {"site": "O5", "mean": -2.75, "tensor": [[-2.87, -1.43, -0.16], [-1.22, -3.78, 0.84], [-0.14, 1.01, -1.6]]}, {"site": "O6", "mean": -2.69, "tensor": [[-1.13, 0.01, -0.38], [0.04, -1.09, -0.18], [-0.52, -0.33, -5.86]]}, {"site": "O7", "mean": -2.72, "tensor": [[-1.08, 0.04, 0.02], [-0.04, -2.9, 0.53], [0.23, 0.3, -4.19]]}, {"site": "O8", "mean": -2.89, "tensor": [[-3.58, 2.72, -0.17], [2.72, -3.93, 0.08], [-0.09, 0.05, -1.16]]}, {"site": "O9", "mean": -2.72, "tensor": [[-3.51, -1.66, 0.72], [-1.72, -3.11, -0.05], [0.75, 0.08, -1.55]]}, {"site": "O10", "mean": -2.58, "tensor": [[-2.86, -1.92, -0.04], [-2.19, -3.62, 0.18], [-0.13, 0, -1.28]]}, {"site": "O11", "mean": -2.6, "tensor": [[-3.39, -0.73, -0.53], [-1.0, -1.43, -0.48], [-0.35, -0.21, -2.97]]}, {"site": "O12", "mean": -2.76, "tensor": [[-3.63, 2.29, 0.24], [2.6, -3.78, -0.07], [0.04, 0.07, -0.88]]}]}, "ground_state": {"method": "r²SCAN+U", "program": "dft", "energy_above_hull_meV_per_atom": 49, "magnetic_order": "ferromagnetic", "kind_of_order_is_decided_in_this_method": false}, "notes_on_the_results": {"notes": ["The remaining notes are on the crystal's structure and ground state.", "The magnetic order is undecided, since the lowest states are too close to rank with confidence.", "The gap depends on the order: in r²SCAN+U and on the same k-points, another state, with opposed spins and no net moment, has a gap that is 0.07 eV wider."]}, "run_times": {"this_property": ["HSE06 single point (17 atoms, 24 k-points, spin-polarised): 3.6 min on 16 vCPUs (Intel Xeon Platinum 8488C).", "HSE06 DFPT permittivity and Born charges with their ground state (17 atoms, 24 k-points, further k-points of its own for the field's response, spin-polarised): 4.3 min on 32 vCPUs (AMD EPYC).", "Together these used 3.3 vCPU-hours."]}}